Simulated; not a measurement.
{"formula": "Na3Ga3VO8", "space_group": "C2/m", "property": "magnetic ground state among collinear orders", "method": {"name": "r²SCAN+U (U = 1 eV on V)", "program": "dft", "known_error": "On oxides and halides with a U in our tests, it told rightly whether a magnet has a net moment or is an antiferromagnet in 158 of 184, missed measured ordered moments by 0.3 μB on average, and gave an order to 10 of 11 that really have none. Its competing phases and elements may have used any of our builds. Put on one zero, their energies agreed within 0.13 meV per atom in nine of ten, but about one magnetic run in fifty ended in another state."}, "notes": ["The moments are spins alone, and a site's is that within a sphere whose radius is about 0.4 of its atom's shortest bond.", "A U can give moments to a compound with one d electron that really has none, as it does the metal SrVO₃, and VO₂, whose ions really pair."], "caution": "Some of these results are doubtful; see the notes after them.", "values": {"magnetic_order": "antiferromagnetic", "kind_of_order_is_decided_in_this_method": true, "net_moment_μB_per_formula_unit": 0.0, "site_moments_μB": {"V": [0.79, -0.79]}, "list_of_orders": [{"order": "the ground state's order (spins opposed in half of the V–V pairs at 5.88 Å and 2/3 at 6.39 Å)", "energy_meV_per_magnetic_atom": -1.9}, {"order": "spins opposed in half of the V–V pairs at 5.88 Å and 1/3 at 6.39 Å", "energy_meV_per_magnetic_atom": -1.9}, {"order": "spins opposed in none of the V–V pairs at 5.88 Å and all at 6.39 Å", "energy_meV_per_magnetic_atom": 0.0}, {"order": "parallel spins", "energy_meV_per_magnetic_atom": 0}, {"order": "spins opposed in all of the V–V pairs at 5.88 Å and 1/3 at 6.39 Å", "energy_meV_per_magnetic_atom": 0.4}]}, "structure": {"cell": {"a": 10.153, "b": 5.944, "c": 6.391, "beta": 122.18}, "sites": [["Na", "2a", 0, 0, 0], ["Na", "4e", 0.25, 0.25, 0], ["Ga", "2d", 0, 0.5, 0.5], ["Ga", "4f", 0.25, 0.25, 0.5], ["V", "2c", 0, 0, 0.5], ["O", "4i", 0.22, 0, 0.6923], ["O", "4i", 0.2663, 0, 0.309], ["O", "8j", 0.0183, 0.2471, 0.3094]], "relaxed_in": "r²SCAN+U (U = 1 eV on V)", "starting_structure": "a calculated one from the Alexandria database"}, "ground_state": {"method": "r²SCAN+U", "program": "dft", "energy_above_hull_meV_per_atom": 56}, "notes_on_the_results": {"notes": ["By their coarse meshes of k-points, the list's energies can be several meV off.", "Spins are opposed in half of the V–V pairs at 5.88 Å and in all at 5.94 Å. The spins form alternating (1 1 −1) layers, 4.3 Å apart.", "This is the lowest state found from seven collinear starts. The list's distances and energies, per V, are from rougher runs with fewer k-points, on the structure relaxed from parallel spins. With the full k-points, and relaxed only where that promised a gain, this state lies 1.9 meV per V below parallel spins. Relaxing this order promised next to no gain, so its structure is the one to which the parallel start relaxed. The list leaves out further states, from +0.5 up.", "The electrons with a U may settle in several states, and this is the lowest that a search found in this cell."]}}